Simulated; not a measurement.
{"material": "amorphous Ti₀.₉Y₀.₁O₁.₉₅ on SiGe₃", "family": "amorphous insulators on silicon, germanium and other cubic channels", "design": {"channel": "SiGe3", "host": "Ti", "guest": "Y", "share": 0.1, "nitrogen": 0}, "what": "one cell of amorphous Ti₀.₉Y₀.₁O₁.₉₅", "formula": "Ti32Y4O70", "method": "Quenched from the melt with the learned potential PET-MAD, which also gave the vibrations, and relaxed with its cell in r²SCAN (our DFT code). The gap with vibrations is from one snapshot, so its difference from the gap at rest is noisy. A gap is at Γ. It passes over one filled level for every 20 anions, and up to as many empty ones that are spread over fewer than ten atoms. The number of empty levels that are passed over is 2 in r²SCAN, 2 in HSE06, and in dielectric-dependent PBE0 2 at rest and 1 in the snapshot. So those four gaps may not all end on the same level. With 1 empty level passed over in each, and the same filled ones, the gaps would be 3.31, 4.54, 4.99 and 4.95 eV. Our DFT code is version 0.2.0, and VASP is version 6.6.1, in our patched build r10. PET-MAD gives forces in two ways, as the gradient of its energy and by a quicker direct prediction, which needn't agree with it. This cell was quenched with the gradient, and the glasses in the method's own check against measurements with the direct forces. The optical permittivity is from r²SCAN in VASP.", "check_against_measurements": {"summary": "This method failed its check, against internal photoemission from one group on 12 channels and photoemission from seven groups on silicon. Between channels, a change in the insulator's conduction edge over the channel's valence edge was 0.68 eV off (root mean square), where 0.5 was allowed and predicting no change gives 0.70. A change of insulator was 0.69 eV off for electrons, against 0.64, and 0.87 for holes, against 0.92. Without silica, both were about twice as far off as predicting no change. Against internal photoemission, the conduction edges of insulators other than silica lay 0.5 eV too low on silicon, on average, and 0.5 eV too high on germanium. Barriers for holes were 0.7 eV too high on average, and Al₂O₃'s and HfO₂'s on silicon 0.9 to 2.3 eV too high. Nine of the alloy channels weren't compared, SiGe among them. The channel's gap, which the barrier for electrons subtracts, is unchecked, as are the density, the permittivity and the bonds.", "properties": {}}, "caveats": ["By our own rule, a cell is partly crystallised if its cations' strongest Bragg peak is over half a perfect crystal's. Glassy ones have 0.15 to 0.4 of it, and some lie between.", "The hybrid's gaps of these glasses can miss those of real films by about 2 eV either way. Silica's is 9.9 eV against a measured 8.9 (Afanas'ev and Stesmans, 2000)."], "quench_ps": 13.8, "partly_crystallised": false, "density_g_cm3": 3.63, "optical_permittivity_zz": 4.588, "gap_ev": {"r2scan": 3.434, "hse06": 4.661, "dielectric_dependent_pbe0": 5.117, "dielectric_dependent_pbe0_with_vibrations": 4.954}, "cations": {"Ti": {"anions_around": 5.281, "median_bond_angstrom": 1.905}, "Y": {"anions_around": 7.75, "median_bond_angstrom": 2.332}}, "largest_force_left_ev_angstrom": 0.031, "structure_from_learned_potential": {"lattice_angstrom": [[11.18, 0.0, 0.0], [0.0, 11.18, 0.0], [0.0, 0.0, 11.18]], "sites_fractional": [["Ti", 0.6359, 0.0264, 0.4449], ["Ti", 0.4589, 0.6636, 0.2723], ["Ti", 0.9126, 0.5243, 0.0614], ["O", 0.1296, 0.3245, 0.2555], ["O", 0.7566, 0.246, 0.7733], ["Y", 0.8908, 0.4049, 0.7418], ["O", 0.7734, 0.5936, 0.1079], ["Ti", 0.146, 0.3372, 0.4143], ["O", 0.4593, 0.4448, 0.648], ["O", 0.555, 0.7969, 0.0081], ["O", 0.1093, 0.4482, 0.6866], ["O", 0.3357, 0.1839, 0.2556], ["O", 0.7426, 0.7233, 0.8414], ["Y", 0.7685, 0.7668, 0.2785], ["O", 0.0913, 0.0704, 0.9208], ["O", 0.3611, 0.737, 0.1674], ["O", 0.0003, 0.9727, 0.4587], ["O", 0.5491, 0.0247, 0.1311], ["O", 0.7098, 0.1465, 0.5322], ["Ti", 0.1051, 0.0892, 0.5782], ["O", 0.0332, 0.7041, 0.7153], ["Ti", 0.0115, 0.8448, 0.5702], ["O", 0.5113, 0.6776, 0.7096], ["O", 0.0222, 0.5213, 0.1999], ["O", 0.9527, 0.8569, 0.8832], ["Y", 0.4863, 0.4296, 0.0433], ["Ti", 0.5511, 0.5304, 0.7801], ["Ti", 0.985, 0.0243, 0.3006], ["O", 0.1404, 0.5623, 0.8957], ["Ti", 0.8394, 0.4999, 0.441], ["Ti", 0.4816, 0.8767, 0.1245], ["O", 0.1556, 0.2605, 0.0215], ["O", 0.7354, 0.9248, 0.3803], ["O", 0.9905, 0.69, 0.0321], ["O", 0.3003, 0.3584, 0.4658], ["O", 0.4077, 0.239, 0.0473], ["Ti", 0.4121, 0.0106, 0.6391], ["O", 0.7838, 0.8149, 0.0767], ["O", 0.471, 0.1574, 0.7016], ["Ti", 0.9502, 0.2945, 0.2465], ["Ti", 0.1695, 0.2104, 0.8418], ["O", 0.3321, 0.9328, 0.0525], ["O", 0.8967, 0.506, 0.9065], ["O", 0.1788, 0.1845, 0.6818], ["Ti", 0.3633, 0.7161, 0.7542], ["Ti", 0.5007, 0.165, 0.1956], ["O", 0.1454, 0.7405, 0.2513], ["Ti", 0.2602, 0.2955, 0.1355], ["O", 0.5877, 0.3093, 0.1835], ["O", 0.14, 0.1681, 0.4281], ["Ti", 0.2179, 0.9597, 0.9341], ["O", 0.5423, 0.1192, 0.3464], ["O", 0.9723, 0.3506, 0.4185], ["O", 0.007, 0.2718, 0.8538], ["O", 0.7869, 0.3642, 0.549], ["Ti", 0.0869, 0.5856, 0.5942], ["Ti", 0.0762, 0.7095, 0.8718], ["O", 0.5682, 0.7833, 0.255], ["O", 0.3047, 0.0944, 0.8695], ["O", 0.3781, 0.8842, 0.7305], ["O", 0.9241, 0.5433, 0.581], ["O", 0.1308, 0.515, 0.4371], ["O", 0.5314, 0.9563, 0.5488], ["Ti", 0.2275, 0.8607, 0.1873], ["O", 0.7958, 0.3874, 0.2994], ["Ti", 0.7318, 0.1199, 0.8681], ["Ti", 0.6353, 0.426, 0.3016], ["O", 0.8763, 0.1577, 0.3403], ["O", 0.2586, 0.6205, 0.6662], ["O", 0.4067, 0.607, 0.4157], ["O", 0.596, 0.5617, 0.9439], ["O", 0.5483, 0.3754, 0.4331], ["Ti", 0.6845, 0.6939, 0.9878], ["O", 0.9598, 0.1745, 0.602], ["Ti", 0.2839, 0.058, 0.3559], ["Ti", 0.0648, 0.6185, 0.3205], ["O", 0.6952, 0.5614, 0.402], ["Ti", 0.8551, 0.2228, 0.4944], ["O", 0.8464, 0.1119, 0.9843], ["Ti", 0.4454, 0.2069, 0.8702], ["O", 0.519, 0.3543, 0.8537], ["O", 0.6876, 0.4771, 0.7242], ["O", 0.9045, 0.6409, 0.3593], ["Ti", 0.9432, 0.8434, 0.0517], ["O", 0.5773, 0.1274, 0.9179], ["O", 0.8554, 0.8314, 0.6167], ["Ti", 0.8243, 0.8456, 0.7736], ["O", 0.5433, 0.5371, 0.2093], ["O", 0.3744, 0.5762, 0.8572], ["O", 0.1524, 0.9904, 0.2784], ["O", 0.115, 0.8962, 0.0648], ["O", 0.9294, 0.8975, 0.2226], ["O", 0.0034, 0.1483, 0.1726], ["O", 0.213, 0.8005, 0.8665], ["Ti", 0.9838, 0.198, 0.0038], ["O", 0.2933, 0.0312, 0.5213], ["O", 0.7415, 0.9803, 0.7857], ["Ti", 0.2413, 0.4883, 0.7938], ["O", 0.2852, 0.3347, 0.8393], ["O", 0.3613, 0.9346, 0.2858], ["O", 0.0856, 0.7266, 0.4884], ["Y", 0.6132, 0.3018, 0.6417], ["O", 0.0982, 0.9463, 0.6623], ["O", 0.9175, 0.3413, 0.0894], ["Ti", 0.4183, 0.4618, 0.4936], ["O", 0.3147, 0.441, 0.1303]]}, "structure_after_r2scan": {"lattice_angstrom": [[11.332, 0.293, -0.137], [0.293, 10.938, 0.201], [-0.137, 0.201, 11.111]], "sites_fractional": [["Ti", 0.6373, 0.0164, 0.4677], ["Ti", 0.4616, 0.6619, 0.2766], ["Ti", 0.9128, 0.5477, 0.0515], ["O", 0.1372, 0.3244, 0.2561], ["O", 0.7681, 0.2474, 0.7888], ["Y", 0.8924, 0.4058, 0.7403], ["O", 0.7712, 0.6138, 0.1009], ["Ti", 0.151, 0.3338, 0.415], ["O", 0.4667, 0.4431, 0.6469], ["O", 0.5444, 0.8072, 0.0011], ["O", 0.105, 0.4443, 0.6926], ["O", 0.3363, 0.1774, 0.2589], ["O", 0.7278, 0.7313, 0.8264], ["Y", 0.766, 0.7826, 0.2566], ["O", 0.1258, 0.0451, 0.8767], ["O", 0.3606, 0.7282, 0.1657], ["O", 0.9891, 0.9853, 0.4626], ["O", 0.5436, 0.0203, 0.1404], ["O", 0.7212, 0.1408, 0.5347], ["Ti", 0.1079, 0.0884, 0.5811], ["O", 0.0289, 0.7046, 0.7112], ["Ti", 0.0068, 0.847, 0.571], ["O", 0.494, 0.6807, 0.7097], ["O", 0.0028, 0.5082, 0.2047], ["O", 0.946, 0.8633, 0.8652], ["Y", 0.4651, 0.4486, 0.0343], ["Ti", 0.5552, 0.5304, 0.7788], ["Ti", 0.9865, 0.0291, 0.2991], ["O", 0.1311, 0.5538, 0.9043], ["Ti", 0.831, 0.5059, 0.4336], ["Ti", 0.4717, 0.8766, 0.1251], ["O", 0.1609, 0.2281, 0.0221], ["O", 0.7246, 0.9172, 0.3869], ["O", 0.9818, 0.7032, 0.0281], ["O", 0.3027, 0.3501, 0.469], ["O", 0.4126, 0.244, 0.0537], ["Ti", 0.4218, 0.0171, 0.6589], ["O", 0.7787, 0.8406, 0.0538], ["O", 0.4879, 0.1636, 0.709], ["Ti", 0.9526, 0.3103, 0.2467], ["Ti", 0.179, 0.2032, 0.836], ["O", 0.3197, 0.9285, 0.051], ["O", 0.8933, 0.5189, 0.8975], ["O", 0.1929, 0.1836, 0.6753], ["Ti", 0.3482, 0.7097, 0.7601], ["Ti", 0.5011, 0.1606, 0.2097], ["O", 0.1447, 0.7236, 0.2447], ["Ti", 0.2619, 0.2892, 0.133], ["O", 0.5916, 0.297, 0.197], ["O", 0.1466, 0.1587, 0.4304], ["Ti", 0.257, 0.9494, 0.8952], ["O", 0.5329, 0.1038, 0.3662], ["O", 0.9774, 0.3506, 0.4177], ["O", 0.0167, 0.2666, 0.8534], ["O", 0.7914, 0.3604, 0.5457], ["Ti", 0.0755, 0.5842, 0.5935], ["Ti", 0.0671, 0.7109, 0.8769], ["O", 0.5673, 0.78, 0.249], ["O", 0.3345, 0.0986, 0.8651], ["O", 0.3622, 0.8926, 0.7604], ["O", 0.9188, 0.5446, 0.5773], ["O", 0.1276, 0.5138, 0.4379], ["O", 0.5459, 0.9495, 0.5893], ["Ti", 0.2152, 0.8564, 0.1815], ["O", 0.7962, 0.3974, 0.2934], ["Ti", 0.7477, 0.1178, 0.8841], ["Ti", 0.6325, 0.4184, 0.3019], ["O", 0.8773, 0.1693, 0.334], ["O", 0.2497, 0.617, 0.6694], ["O", 0.4032, 0.6041, 0.4178], ["O", 0.5939, 0.5699, 0.9414], ["O", 0.5513, 0.3661, 0.437], ["Ti", 0.677, 0.707, 0.9767], ["O", 0.9666, 0.1753, 0.6123], ["Ti", 0.29, 0.0449, 0.3605], ["Ti", 0.0543, 0.617, 0.3176], ["O", 0.6833, 0.5599, 0.402], ["Ti", 0.8606, 0.2168, 0.4941], ["O", 0.8843, 0.0782, 0.9875], ["Ti", 0.4611, 0.211, 0.8784], ["O", 0.5236, 0.3627, 0.8594], ["O", 0.6894, 0.4777, 0.72], ["O", 0.892, 0.6456, 0.35], ["Ti", 0.9311, 0.8884, 0.0357], ["O", 0.5983, 0.1359, 0.9373], ["O", 0.8498, 0.8501, 0.6109], ["Ti", 0.8133, 0.8527, 0.7656], ["O", 0.536, 0.5301, 0.2054], ["O", 0.3678, 0.5712, 0.8661], ["O", 0.1528, 0.9766, 0.2902], ["O", 0.0954, 0.8989, 0.0719], ["O", 0.9155, 0.9144, 0.2185], ["O", 0.0127, 0.1575, 0.1797], ["O", 0.2093, 0.7818, 0.8715], ["Ti", 0.9929, 0.2079, 0.0108], ["O", 0.3201, 0.0258, 0.5254], ["O", 0.7328, 0.9954, 0.7838], ["Ti", 0.2313, 0.4867, 0.7997], ["O", 0.2891, 0.3327, 0.8461], ["O", 0.3607, 0.922, 0.2824], ["O", 0.066, 0.7275, 0.4789], ["Y", 0.6249, 0.2991, 0.6419], ["O", 0.1164, 0.9336, 0.6497], ["O", 0.9174, 0.3434, 0.0762], ["Ti", 0.4187, 0.4533, 0.4932], ["O", 0.2971, 0.4411, 0.1215]]}, "run_times": ["r²SCAN and HSE06 on the channel's crystal in our DFT code (8 atoms): 227 s on 16 vCPUs (AMD EPYC).", "melt and quench of the insulator on the channel with PET-MAD, 10 runs (225 atoms): 812 to 1,504 s each on 16 vCPUs (AMD EPYC, Intel Xeon).", "r²SCAN relaxation of the stack in our DFT code, 10 runs (225 atoms): 201 to 910 s each on 16 vCPUs (AMD EPYC, Intel Xeon).", "melt, quench and vibrations of the glass with PET-MAD, on its energy's gradient, 6 runs (106 atoms): 2,043 to 2,252 s each on 4 vCPUs (Intel Xeon).", "r²SCAN relaxation of the glass in our DFT code, 6 runs (106 atoms): 168 to 491 s each on 16 vCPUs (AMD EPYC, Intel Xeon).", "levels of the glass in our DFT code, once with HSE06 and twice with dielectric-dependent PBE0, 6 runs (106 atoms): 276 to 435 s each on 16 vCPUs (AMD EPYC)."]}